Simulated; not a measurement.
{"step": "cyclo[C(CH2CH3)CH2CH2CH2CH]* → cyclo[C(CH2CH3)CH2CH2CHCH]* + H*", "face": "Ni₂Al₃(10-11)", "about": "Part of a network of reactions for the thermal atomic layer deposition of Ni2Al3 on itself. The slab was cut from the crystal at rev-vdW-DF2's lattice (a = 4.023, c = 4.895 Å), and is 8.5 Å thick, with its lowest 56% of atoms held and Al outermost. In rev-vdW-DF2 it had the lowest surface energy of 27 endings of 9 low-index faces that aren't polar, each in its smallest cell, at chemical potentials midway between those of the film's equilibria with its two neighbouring solids. In rev-vdW-DF2's tests of this slab with Cl, CO and an adatom, a finer k-mesh than the energies' moved an energy of adsorption by up to 0.01 eV (0.9%), a wider cell (where the site was the same) by 0.01 eV (0.9%), and more held layers by 0.04 eV (2.9%), where the percentages are of those energies' mean size.", "method": "Plane-wave PAW DFT in our DFT code. rev-vdW-DF2 made the structures and vibrations, from starts that learned potentials proposed, and r²SCAN+rVV10, optB88-vdW and RPBE are single points on those structures. optB88-vdW is close kin to rev-vdW-DF2, so their agreement shows little, and RPBE has no dispersion, so it binds large fragments too weakly. A star marks what is adsorbed. Each fragment is alone in its cell on a clean face, where a film that grows is crowded and rough. Energies are electronic, with no zero-point energy unless they say so. The slab is Al60Ni30, with its lowest 50 atoms held, in a cell of 1.21 nm² by 27.5 Å, with a dipole correction. Its k-mesh is 2×2 shifted for structures and 3×3 for energies, which are extrapolated from a Gaussian smearing of 0.2 eV. Each energy had a search for lower electronic states. rev-vdW-DF2's also tested for a magnet, and the other methods have spin only where it found one. Wavenumbers are with the slab held still, so by the reduced mass the stretch of a bond to one of its atoms is too low, by up to about half where that atom is much the lighter. Reactants and products are each at their lowest found, and apart, from runs that aren't among those timed here. Free molecules and solids were relaxed in rev-vdW-DF2 too, in cells and meshes of their own, and each method has one cutoff for them and the slab. Atoms count as bonded within 1.22 times the sum of their covalent radii plus 0.1 Å, and hollows of different stacking aren't told apart.", "search": "The learned potential PET-MAD began 18 scans and 40 guesses with the bonds half made, and refined the lowest, which it also tried at 24 other places. Another learned potential climbed from 32 copies of the lowest tops. DFT tried 3 of the lowest paths, and a lower one may exist. Moves between sites and conformers are taken to be faster than the step. One calculator jumped between all these structures, which is the likely cause of any warning on its trajectory's energy.", "known_errors": ["Against 15 barriers of small molecules on Ru, Rh, Ir and NiAl, derived from measurements (three are those of functionals that match molecular beams, one of them RPBE), the mean absolute error was 0.41 eV (46% of the mean size) in rev-vdW-DF2, 0.50 (55%) in r²SCAN+rVV10, 0.35 (39%) in optB88-vdW and 0.16 (18%) in RPBE. On average rev-vdW-DF2 put the 7 from the gas 0.56 eV (77%) too low, the 5 splittings on the surface 0.29 eV (31%) too low and the 3 recombinations 0.28 eV (22%) too high. In rev-vdW-DF2, 29 differences between them of over 0.2 eV (0.87 on average) were 58% off, and 86% had the right sign. So rev-vdW-DF2 missed our pass mark (0.2 eV and 25%, with differences under 50% off and 85% right in sign). RPBE met it. Trends between faces are barely tested. No measured case had a halogen, a precursor or a large ligand, or was on Mo or a silicide.", "A random 162 steps were searched again on PET-MAD alone, about three times as hard and from another seed. In rev-vdW-DF2 its top was over 0.1 eV lower (about 14% of a typical barrier) in 24, and that much higher in 11. Only 10 of the lower ones were converged saddles that lead to the products, and those were at most 0.5 eV lower.", "As a test of the program alone, VASP made r²SCAN+rVV10 single points on the same structures for 1099 steps of smaller fragments without spin. Its barriers differed from our DFT code's by a mean 0.004 eV (0.6% of their mean size), and by at most 0.03."], "outcome": "The top is a saddle that was converged on DFT's forces, with a negative curvature along its mode. DFT relaxations from its two sides gave the structures before and after it. Those could stop at 0.05 eV/Å, so either may be a shelf and no true minimum.", "top_above_the_reactants_eV": {"rev-vdW-DF2": 0.97, "r²SCAN+rVV10": 1.0, "optB88-vdW": 0.97, "RPBE": 1.02, "range": "0.05 eV, 5% of their mean size (0.03 eV without RPBE)"}, "top_above_the_free_molecule_eV": {"rev-vdW-DF2": -0.6, "r²SCAN+rVV10": -0.6, "optB88-vdW": -0.7, "RPBE": 0.63, "range": "1.33 eV, 210% of their mean size (0.10 eV without RPBE)", "signs": "differ, but only by RPBE's"}, "reaction_energy_eV": {"rev-vdW-DF2": -0.09, "r²SCAN+rVV10": -0.07, "optB88-vdW": -0.13, "RPBE": 0.05, "range": "0.18 eV, of values near zero (0.06 eV without RPBE)", "signs": "differ, but only by RPBE's"}, "rates": {"about": "By transition-state theory, at kT/h over the highest in free energy of the top and the two sides, with no tunnelling, diffusion or count of equivalent paths. Where two fragments meet, a constant is per site, and is to be multiplied by both coverages. The adsorbate's atoms vibrate harmonically on a rigid slab, with imaginary modes and those under 50 cm⁻¹ raised to that, which understates the entropy of what is loosely bound.", "°C": [200, 300, 400], "forward": {"rev-vdW-DF2_zero_point_change_to_the_top_eV": -0.16, "rev-vdW-DF2_prefactor_over_the_top_at_300_°C_per_s": "5.2e+12", "log10_rate_constant_per_s": {"rev-vdW-DF2": [4.0, 5.6, 6.7], "r²SCAN+rVV10": [3.6, 5.3, 6.5], "optB88-vdW": [4.0, 5.6, 6.7], "RPBE": [3.4, 5.1, 6.3], "range": [0.6, 0.5, 0.4], "range_without_RPBE": [0.4, 0.3, 0.2]}}, "backward": {"rev-vdW-DF2_zero_point_change_to_the_top_eV": 0.0, "rev-vdW-DF2_prefactor_over_the_top_at_300_°C_per_s": "1.8e+13", "log10_rate_constant_per_s": {"rev-vdW-DF2": [1.9, 3.9, 5.4], "r²SCAN+rVV10": [1.8, 3.8, 5.3], "optB88-vdW": [1.5, 3.6, 5.1], "RPBE": [2.9, 4.7, 6.0], "range": [1.4, 1.1, 0.9], "range_without_RPBE": [0.4, 0.3, 0.3]}}, "from_the_gas": {"about": "Of an ideal gas that is trapped at every collision, and then either leaves or takes this step, on 15 sites a nm².", "collisions_per_site_and_s_at_10_Pa": [8200.0, 7500.0, 6900.0], "log10_chance_per_collision": {"rev-vdW-DF2": [0.0, 0.0, -0.2], "r²SCAN+rVV10": [0.0, 0.0, -0.2], "optB88-vdW": [0.0, 0.0, 0.0], "RPBE": [-10.7, -9.6, -8.9], "range": [10.7, 9.6, 8.9], "range_without_RPBE": [0.0, 0.0, 0.2]}}}, "in_rev-vdW-DF2": {"apart": {"cyclo[C(CH2CH3)CH2CH2CH2CH]*": "C to 1 Al (×2)", "cyclo[C(CH2CH3)CH2CH2CHCH]*": "C to 1 Al (×3)", "H*": "H to 1 Al"}, "along_the_path": {"before": {"eV_against_the_top_on_the_structures_mesh": -0.93, "parting_C11–H13_Å": 1.12, "bonded": "C to 1 Al (×2)"}, "top": {"eV_against_the_top_on_the_structures_mesh": 0.0, "parting_C11–H13_Å": 1.85, "bonded": "C to 1 Al (×2); H to 1 Al"}, "after": {"eV_against_the_top_on_the_structures_mesh": -0.28, "parting_C11–H13_Å": 2.75, "bonded": "C to 1 Al; H to 1 Al"}}, "at_the_top": {"bonds_to_the_slab_Å": {"C8–Al(s)": [2.06], "C9–Al(s)": [2.25], "H13–Al(s)": [1.66]}, "own_bonds_Å": {"C1–C5": 1.53, "C5–C8": 1.54, "C8–C9": 1.54, "C9–C11": 1.39, "C11–C14": 1.5, "C8–C17": 1.56, "C14–C17": 1.54}, "bader_charge_e": -1.52, "bader_charges_e": {"C1": 0.02, "C5": 0.05, "C8": -0.53, "C9": -0.4, "C11": -0.02, "C14": 0.04, "C17": 0.03}, "work_function_eV": {"clean": 3.87, "with_it": 3.54}, "largest_move_of_a_slab_atom_Å": 0.32, "wavenumbers_cm-1": "479i 56 80 97 127 158 177 203 221 262 323 366 429 528 579 675 712 743 753 790 829 884 894 905 942 971 979 1018 1054 1079 1114 1130 1181 1236 1250 1265 1283 1297 1351 1378 1399 1409 1420 1445 1448 1541 2804 2811 2891 2907 2934 2943 2963 2976 2996 3000 3077", "structure_Å": "C1 0.00 0.00 4.41; H2 0.63 -0.80 4.83; H3 -1.05 -0.31 4.52; H4 0.15 0.90 5.03; C5 0.36 0.26 2.95; H6 0.27 -0.70 2.39; H7 1.43 0.54 2.87; C8 -0.49 1.33 2.22; C9 -1.98 0.96 2.23; H10 -2.30 -0.09 2.30; C11 -2.73 1.91 2.92; H12 -3.77 1.74 3.22; H13 -3.40 3.20 1.77; C14 -1.84 2.88 3.64; H15 -2.20 3.92 3.66; H16 -1.80 2.54 4.70; C17 -0.47 2.71 2.95; H18 0.38 2.79 3.64; H19 -0.34 3.54 2.23; Al(s) 0.07 1.49 0.24; Al(s) -2.72 0.70 0.13; Al(s) -3.34 3.62 0.16"}}, "notes": ["No barrier was sought between the gas and its adsorbed state."], "run_times": ["a search for a fragment's poses with the learned potential PET-MAD (109 atoms): 1,129 s on 16 vCPUs (Intel Xeon).", "a search for a step's saddles with the learned potential PET-MAD (109 atoms): 653 s on 16 vCPUs (Intel Xeon).", "rev-vdW-DF2 search for a saddle and its ends in our DFT code, with the learned potential PET-MAD choosing the steps (109 atoms): 768 s on 16 vCPUs (AMD EPYC).", "rev-vdW-DF2 relaxation of a slab in our DFT code (90 atoms): 31 s on 16 vCPUs (AMD EPYC).", "rev-vdW-DF2 single point on a slab in our DFT code, with a search for lower electronic states, 3 runs (90 to 109 atoms): 22 to 587 s each on 16 vCPUs (AMD EPYC, Intel Xeon).", "r²SCAN+rVV10 single point on a slab in our DFT code, with a search for lower electronic states, 2 runs (90 to 109 atoms): 148 to 209 s each on 16 vCPUs (AMD EPYC, Intel Xeon).", "optB88-vdW single point on a slab in our DFT code, with a search for lower electronic states, 2 runs (90 to 109 atoms): 86 to 123 s each on 16 vCPUs (AMD EPYC, Intel Xeon).", "RPBE single point on a slab in our DFT code, with a search for lower electronic states, 2 runs (90 to 109 atoms): 42 to 205 s each on 16 vCPUs (AMD EPYC, Intel Xeon).", "searches for saddles and their ends with a learned potential, and not DFT (109 atoms): 18 s on one shared H100.", "rev-vdW-DF2 force constants of an adsorbate by finite differences in our DFT code, 4 runs (109 atoms): 445 to 1,064 s each on 16 vCPUs (AMD EPYC, Intel Xeon)."]}